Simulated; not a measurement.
{"formula": "MgAu2F12", "space_group": "C2/c", "property": "band gap", "method": {"name": "HSE06, without phonons or spin–orbit coupling, but for the values that name the coupling", "program": "dft", "known_error": "In our one test on a compound with trivalent Cu, Ag or Au, the mixed-valent AgO, HSE06's gap was a few tenths of an eV narrower than the measured one, though it often overstates other metals' gaps between d levels."}, "notes": ["If this gap lies between the filled and the empty d levels of Au, excitations within that shell can absorb light far below it.", "The change that spin–orbit coupling makes to the gap is from HSE06 made self-consistent with it.", "Coordinates of k are in the reciprocal axes of the conventional cell."], "values": {"band_gap_eV": 4.11, "gap_type": "direct", "valence_top_at": "zone-boundary point k = (0.5, 0.5, 0)", "conduction_bottom_at": "zone-boundary point k = (0.5, 0.5, 0)", "least_direct_gap_eV": 4.11, "band_gap_with_spin_orbit_eV": 4.12, "least_direct_gap_with_spin_orbit_eV": 4.12}, "structure": {"cell": {"a": 10.528, "b": 8.468, "c": 9.823, "beta": 117.09}, "sites": [["Mg", "4e", 0, 0.1655, 0.25], ["Au", "8f", 0.2486, 0.0011, 0.6231], ["F", "8f", 0.1252, 0.1582, 0.4771], ["F", "8f", 0.1258, -0.0019, 0.7238], ["F", "8f", 0.1327, 0.3501, 0.7369], ["F", "8f", 0.1314, 0.333, 0.2414], ["F", "8f", 0.1326, 0.158, 0.9922], ["F", "8f", 0.1339, 0.4956, 0.4745]], "relaxed_in": "r²SCAN", "starting_structure": "a guess, made by putting other elements into another crystal's structure, and relaxing or resizing it with learned potentials"}, "ground_state": {"method": "r²SCAN", "program": "dft", "energy_above_hull_meV_per_atom": 0, "band_gap_eV": 2.46, "band_gap_with_spin_orbit_eV": 2.46, "magnetic_order": "none"}, "notes_on_the_results": {"notes": ["In hindsight, the test on AgO probably shows no error of HSE06's."]}, "run_times": {"this_property": ["HSE06 single point with band energies (30 atoms, 45 k-points, bands at 6 k-points): 48 s on 16 vCPUs (AMD EPYC).", "HSE06 single point (30 atoms, 12 k-points): 17 s on 16 vCPUs (AMD EPYC).", "HSE06+SOC single point (30 atoms, 12 k-points): 1.9 min on 16 vCPUs (AMD EPYC).", "Together these used 47 vCPU-minutes."]}}